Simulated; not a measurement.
{"material": "amorphous C₅₇Si₂₂H₂₁ at 2.175 g/cm³", "family": "covalent amorphous films", "design": {"base": "C", "second": "H", "second_percent": 21, "third": "Si", "third_percent": 22, "fourth": null, "fourth_percent": 0, "packing": 84}, "nominal_atomic_percent": {"C": 57.0, "H": 21.0, "Si": 22.0}, "method": "One cell of this glass, which learned potentials quenched from the melt and DFT then relaxed. One cell's values scatter about the glass's. Springs hindered gas molecules from forming while it was hot, and where there is Si they also hinder any O from bonding to C or H. The density is an input. So fast a quench leaves far more dangling bonds than a real film has, and the composition may really crystallise or unmix. VASP then calculated the cells in r²SCAN+rVV10 at one k-point, without spin. A learned potential proposes how the ions follow a strain or a field, and directions in which it slides are pinned. That can leave one cell's modulus a fifth too high. The moduli are Voigt's averages, an upper bound. Neighbours are counted within 0.4 Å of the sum of their covalent radii but not across four-membered rings, and their means are over the atoms other than hydrogen. The mean bond length averages each kind of bond's median, and leaves out bonds to hydrogen. The formation energy is from the elements' crystals and molecules, with no correction. The electrons' responses are plain r²SCAN's. The spectrum is of independent electrons on a finer mesh, with the empty bands raised by HSE06's shift. The index is at 633 nm, from ε∞ in a finite field, with that spectrum's dispersion.", "check_against_measurements": {"summary": "Against measurements on deposited films, at their measured densities, this method's mean error, and its root-mean-square error in a change, were: Young's modulus 15% high and 31% (9 cases, and 4 with no value); index 31% high and 76% (10 cases, and 7 with no value); dielectric constant κ 4% low and 23% (13 cases, and 1 with no value). Over amorphous materials of all sorts, they were 1% high and 2% for 50 bond lengths, and 1% high and 13% for 53 coordination numbers. The index did no better than predicting no change. No formation energy or thermal conductivity was compared.", "properties": {"Young's modulus": {"bar": "missed, with an error in a change of 31%, against a bar of 22% and 143% for predicting no change", "least_change_taken_as_resolved": "37%"}, "dielectric constant κ": {"bar": "missed, with an error in a change of 23%, against a bar of 15% and 40% for predicting no change", "least_change_taken_as_resolved": "27%"}, "mean bond length": {"bar": "missed, with an error in a change of 2.7% among films, against a bar of 2% and 22% for predicting no change", "least_change_taken_as_resolved": "4%"}, "mean coordination number": {"bar": "missed, with an error in a change of 13% (15% among films), against a bar of 10% and 69% for predicting no change", "least_change_taken_as_resolved": "17%"}}, "failed": {"refractive index": "an error in a change of 76%, against a bar of 3.5% and 18% for predicting no change"}}, "atoms_in_the_cell": {"C": 66, "H": 24, "Si": 26}, "density_g_per_cm3": 2.175, "youngs_modulus_gpa": 134.343, "mean_coordination": 3.457, "mean_bond_length_angstrom": 1.754, "formation_energy_ev_per_atom": 0.353, "pressure_gpa": 2.592, "bulk_modulus_gpa": 103.129, "shear_modulus_gpa": 52.36, "hse06_gap_between_levels_at_gamma_ev": 0.752, "failures": ["It gave no response to a field. Its gap in r²SCAN is under 0.25 eV, which is too narrow for a finite field."], "structure_from_the_learned_potential": {"cubic_cell_side_angstrom": 10.571, "positions_angstrom": {"C": [[7.723, 7.57, 3.337], [7.817, 5.702, 1.782], [6.771, 7.69, 0.05], [5.547, 1.748, 8.517], [0.645, 6.403, 5.282], [5.643, 2.794, 9.405], [9.938, 6.662, 4.699], [6.465, 8.123, 2.738], [4.829, 6.266, 3.123], [4.998, 1.874, 4.76], [8.136, 4.764, 6.632], [5.732, 5.722, 8.021], [7.11, 9.384, 8.446], [2.069, 3.537, 1.012], [9.604, 1.671, 9.545], [10.316, 4.05, 9.538], [2.813, 3.504, 6.38], [10.143, 2.823, 1.078], [9.495, 7.983, 4.872], [7.192, 4.128, 5.703], [1.179, 7.816, 0.911], [4.366, 1.568, 2.263], [5.356, 7.172, 2.307], [2.304, 4.789, 6.209], [4.587, 9.637, 4.892], [1.166, 5.076, 5.381], [2.089, 4.544, 0.078], [4.931, 2.043, 7.218], [1.006, 2.775, 4.889], [9.626, 4.73, 8.547], [7.723, 4.339, 1.616], [2.757, 7.448, 5.718], [9.821, 8.433, 7.711], [9.339, 5.723, 3.824], [5.786, 10.33, 0.511], [1.001, 4.752, 9.786], [9.948, 7.185, 7.925], [9.895, 2.833, 10.208], [1.435, 1.719, 2.365], [10.372, 5.961, 8.271], [2.339, 6.532, 8.72], [6.463, 8.9, 7.108], [0.938, 2.751, 1.404], [0.882, 8.054, 2.35], [4.136, 10.349, 3.818], [8.538, 4.211, 7.787], [6.297, 2.782, 0.131], [1.626, 0.311, 1.726], [4.405, 9.523, 0.662], [1.08, 5.824, 8.904], [8.267, 6.305, 3.015], [6.949, 3.927, 0.474], [9.885, 4.394, 3.769], [7.448, 8.14, 9.327], [1.204, 8.703, 10.475], [5.255, 1.346, 6.074], [2.105, 2.504, 5.696], [0.451, 4.063, 4.66], [5.131, 8.116, 7.329], [4.583, 1.131, 3.681], [4.948, 6.605, 7.375], [4.175, 3.37, 7.076], [7.798, 6.612, 0.547], [1.331, 7.537, 5.653], [9.567, 0.282, 10.125], [8.38, 8.464, 4.226]], "H": [[7.17, 8.245, 6.582], [5.116, 2.942, 4.608], [6.708, 5.988, 8.387], [8.029, 5.966, 10.272], [6.035, 8.789, 3.488], [5.197, 6.142, 4.138], [6.778, 3.225, 6.135], [4.02, 5.613, 2.818], [2.466, 1.481, 5.734], [8.49, 8.255, 9.671], [8.581, 5.708, 6.34], [8.738, 7.175, 0.674], [7.56, 7.321, 8.622], [8.093, 3.279, 8.121], [4.826, 8.389, 8.353], [4.799, 3.958, 6.384], [0.131, 7.341, 2.677], [7.706, 3.849, 4.781], [6.393, 4.811, 5.411], [1.412, 6.77, 0.709], [3.175, 6.956, 4.828], [3.244, 3.727, 3.487], [1.772, 7.811, 2.947], [6.799, 4.725, 10.324]], "Si": [[0.393, 1.342, 3.903], [9.008, 10.352, 1.316], [1.981, 9.986, 7.324], [7.871, 1.225, 2.747], [5.869, 0.009, 9.196], [3.027, 2.788, 2.372], [0.094, 8.894, 6.028], [9.007, 3.272, 2.504], [3.49, 5.704, 10.043], [2.087, 1.203, 8.872], [0.343, 9.828, 2.635], [6.069, 10.255, 5.811], [9.775, 0.523, 5.741], [4.794, 4.265, 8.667], [5.979, 1.421, 1.355], [0.947, 10.537, 10.542], [3.651, 9.955, 9.505], [8.994, 9.969, 8.443], [7.038, 9.122, 1.211], [3.13, 6.209, 7.033], [4.899, 7.541, 0.532], [3.75, 8.854, 6.252], [10.342, 1.298, 7.847], [2.056, 8.358, 8.905], [3.465, 10.438, 2.015], [7.939, 10.296, 4.527]]}}, "structure_relaxed_by_dft": {"cubic_cell_side_angstrom": 10.571, "positions_angstrom": {"C": [[7.79, 7.55, 3.35], [7.841, 5.681, 1.794], [6.784, 7.676, 0.065], [5.55, 1.727, 8.566], [0.666, 6.326, 5.288], [5.652, 2.785, 9.442], [10.021, 6.641, 4.665], [6.518, 8.104, 2.77], [4.836, 6.279, 3.171], [4.966, 1.903, 4.788], [8.091, 4.863, 6.577], [5.732, 5.745, 8.094], [7.12, 9.38, 8.473], [2.067, 3.451, 0.909], [9.53, 1.716, 9.582], [10.253, 4.091, 9.507], [2.864, 3.487, 6.42], [10.12, 2.868, 1.079], [9.632, 8.014, 4.795], [7.119, 4.246, 5.655], [1.246, 7.791, 0.881], [4.362, 1.597, 2.278], [5.389, 7.172, 2.348], [2.334, 4.748, 6.233], [4.61, 9.608, 4.849], [1.182, 5.007, 5.406], [2.075, 4.5, 0.027], [4.957, 2.047, 7.257], [1.096, 2.68, 4.914], [9.576, 4.788, 8.516], [7.74, 4.319, 1.639], [2.754, 7.385, 5.65], [9.814, 8.492, 7.661], [9.384, 5.68, 3.834], [5.791, 10.317, 0.54], [0.956, 4.76, 9.763], [9.951, 7.238, 7.901], [9.829, 2.896, 10.204], [1.367, 1.72, 2.362], [10.351, 6.01, 8.249], [2.351, 6.515, 8.707], [6.45, 8.923, 7.13], [0.898, 2.733, 1.351], [0.913, 7.995, 2.318], [4.185, 10.35, 3.793], [8.472, 4.314, 7.745], [6.308, 2.77, 0.165], [1.63, 0.343, 1.655], [4.393, 9.521, 0.67], [1.058, 5.835, 8.892], [8.318, 6.279, 3.028], [6.979, 3.912, 0.49], [9.912, 4.329, 3.814], [7.464, 8.124, 9.337], [1.184, 8.687, 10.443], [5.278, 1.363, 6.111], [2.203, 2.464, 5.721], [0.479, 3.977, 4.697], [5.115, 8.116, 7.317], [4.633, 1.153, 3.692], [4.976, 6.598, 7.377], [4.22, 3.383, 7.117], [7.813, 6.587, 0.564], [1.35, 7.449, 5.752], [9.578, 0.308, 10.191], [8.478, 8.466, 4.208]], "H": [[7.16, 8.278, 6.586], [4.986, 2.985, 4.659], [6.671, 6.043, 8.532], [8.031, 5.945, 10.277], [6.093, 8.768, 3.531], [5.208, 6.129, 4.185], [6.758, 3.304, 6.065], [4.01, 5.644, 2.857], [2.608, 1.457, 5.77], [8.511, 8.217, 9.687], [8.565, 5.788, 6.261], [8.756, 7.15, 0.691], [7.563, 7.309, 8.618], [7.995, 3.394, 8.086], [4.773, 8.395, 8.334], [4.851, 3.955, 6.418], [0.076, 7.335, 2.561], [7.573, 4.02, 4.684], [6.278, 4.917, 5.442], [1.555, 6.765, 0.671], [3.131, 6.789, 4.804], [3.167, 3.792, 3.436], [1.748, 7.64, 2.944], [6.852, 4.705, 10.322]], "Si": [[0.426, 1.259, 3.951], [9.04, 10.332, 1.375], [1.984, 9.905, 7.218], [7.843, 1.195, 2.77], [5.874, 10.566, 9.231], [2.986, 2.792, 2.358], [0.133, 8.989, 6.041], [8.988, 3.212, 2.536], [3.464, 5.682, 10.047], [1.974, 1.179, 8.647], [0.451, 9.788, 2.643], [6.049, 10.28, 5.843], [9.591, 0.742, 5.682], [4.807, 4.272, 8.714], [5.975, 1.41, 1.388], [0.925, 10.527, 10.498], [3.659, 9.855, 9.5], [8.996, 9.983, 8.491], [7.055, 9.121, 1.227], [3.154, 6.181, 7.047], [4.911, 7.511, 0.568], [3.752, 8.802, 6.17], [10.108, 1.346, 7.821], [2.062, 8.34, 8.881], [3.441, 10.472, 2.004], [7.901, 10.268, 4.552]]}}, "run_times": ["melt and quenches on learned NEPs in LAMMPS, and an anneal on PET-MAD-S 1.6, 6 runs (114 to 116 atoms): 4,439 to 6,419 s each on 4 vCPUs (AMD EPYC).", "r²SCAN+rVV10 relaxation in VASP, 4 runs (114 to 116 atoms): 409 to 644 s each on 16 vCPUs (AMD EPYC).", "r²SCAN response to a field in VASP, with no result, 2 runs: 63 to 69 s each on 16 vCPUs (AMD EPYC, Intel Xeon).", "r²SCAN+rVV10 elastic constants in VASP, 4 runs (114 to 116 atoms): 764 to 1,015 s each on 16 vCPUs (AMD EPYC).", "HSE06 levels in VASP, 3 runs (114 to 116 atoms): 66 to 98 s each on 16 vCPUs (AMD EPYC).", "r²SCAN optical spectrum in VASP, 3 runs (114 to 116 atoms): 264 to 473 s each on 16 vCPUs (AMD EPYC).", "r²SCAN response to a field in VASP (114 atoms): 1,080 s on 16 vCPUs (AMD EPYC).", "r²SCAN+rVV10 force constants in VASP (114 atoms): 611 s on 16 vCPUs (AMD EPYC)."]}